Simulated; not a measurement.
{"formula": "Ac2AlVO6", "space_group": "C2/m", "property": "magnetic ground state among collinear orders", "method": {"name": "r²SCAN+U (U = 1 eV on V)", "program": "dft", "known_error": "On oxides and halides with a U in our tests, it told rightly whether a magnet has a net moment or is an antiferromagnet in 158 of 184, missed measured ordered moments by 0.3 μB on average, and gave an order to 10 of 11 that really have none."}, "notes": ["The moments are spins alone, and a site's is that within a sphere whose radius is about 0.4 of its atom's shortest bond.", "The values with spin–orbit coupling rest on a further run, with no atom moved and the spins started along c. All the others leave it out.", "In our tests on oxides, the gap in r²SCAN with a U missed measured ones by 0.5 eV on average, and was about as often too wide as too narrow."], "caution": "Some of these results are doubtful; see the notes after them.", "values": {"magnetic_order": "antiferromagnetic", "kind_of_order_is_decided_in_this_method": true, "net_moment_μB_per_formula_unit": 0.0, "site_moments_μB": {"V": [1.49, -1.49]}, "with_spin_orbit": {"sizes_of_spin_moments_μB": {"V": 1.49}}, "without_it_on_the_same_k_points": {"sizes_of_spin_moments_μB": {"V": 1.49}}, "list_of_orders": [{"order": "the ground state's order (spins opposed in none of the V–V pairs at 5.51 Å and all at 5.57 Å)", "energy_meV_per_magnetic_atom": -10.8}, {"order": "spins opposed in half of the V–V pairs at 5.51 Å and half at 5.57 Å", "energy_meV_per_magnetic_atom": -5.5}, {"order": "spins opposed in all of the V–V pairs at 5.51 Å and half at 5.57 Å", "energy_meV_per_magnetic_atom": -5.2}, {"order": "parallel spins", "energy_meV_per_magnetic_atom": 0}]}, "structure": {"cell": {"a": 9.674, "b": 5.503, "c": 5.508, "beta": 124.71}, "sites": [["Al", "2a", 0, 0, 0], ["Ac", "4i", 0.25, 0, 0.7501], ["V", "2d", 0, 0.5, 0.5], ["O", "4i", 0.2401, 0, 0.2549], ["O", "8j", 0.0074, 0.2454, 0.762]], "relaxed_in": "r²SCAN+U (U = 1 eV on V)", "starting_structure": "a calculated one from the Alexandria database"}, "ground_state": {"method": "r²SCAN+U", "program": "dft", "energy_above_hull_meV_per_atom": 2}, "notes_on_the_results": {"notes": ["By their coarse meshes of k-points, the list's energies can be several meV off.", "Spins are parallel out to 5.51 Å, and opposed in all of the V–V pairs at 5.56 Å and in none at 7.79 Å. The spins form alternating (100) layers, 4.0 Å apart.", "This is the lowest state found from seven collinear starts. The list's distances and energies, per V, are from rougher runs with fewer k-points, on the structure relaxed from parallel spins. With the two compared states relaxed and with the full k-points, this state lies 10.9 meV per V below parallel spins. The list leaves out the state without moments, which lies at +1745.", "The electrons with a U may settle in several states, and this is the lowest that a search found in this cell."]}}